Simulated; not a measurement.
{"formula": "Sc3CoRh2", "space_group": "P-3m1", "property": "magnetic ground state among collinear orders", "method": {"name": "r²SCAN", "program": "dft", "known_error": "On metals of V to Ni other than oxides and halides in our tests, it told rightly whether a magnet has a net moment or is an antiferromagnet in 82 of 96, made strong magnets' net moments 14% too large on average, and gave moments to 13 of 22 that have no magnetic order. Its competing phases and elements may have used any of our builds. Put on one zero, their energies agreed within 0.13 meV per atom in nine of ten, but about one magnetic run in fifty ended in another state."}, "notes": ["The moments are spins alone, and a site's is that within a sphere whose radius is about 0.4 of its atom's shortest bond.", "A label such as Rh1 counts that element's sites, in the structure's order.", "r²SCAN puts the magnetic metals Cr, Fe and Co too low in energy beside many of their compounds, so one that has been made can seem unstable, most of all where that element is among its competing phases.", "Plain r²SCAN's moments in the antiferromagnetic metals that we tested were about right where the measured ones are large, but 1 to 2 μB too high where those are about 2 μB or less. Plain r²SCAN also gives moments, small or large, to many metals that have no magnetic order."], "caution": "Some of these results are doubtful; see the notes after them.", "structure": {"cell": {"a": 4.514, "c": 11.076}, "sites": [["Sc", "2c", 0, 0, 0.2474], ["Sc", "2d", "1/3", "2/3", 0.0825], ["Sc", "2d", "1/3", "2/3", 0.5854], ["Co", "2d", "1/3", "2/3", 0.833], ["Rh", "1a", 0, 0, 0], ["Rh", "1b", 0, 0, 0.5], ["Rh", "2d", "1/3", "2/3", 0.3324]], "relaxed_in": "r²SCAN", "starting_structure": "a calculated one from the Alexandria database"}, "values": {"magnetic_order": "antiferromagnetic", "kind_of_order_is_decided_in_this_method": true, "net_moment_μB_per_formula_unit": 0.0, "site_moments_μB": {"Co": [1.34, -1.34], "Rh1": [0.1, -0.1], "Rh2": [0.16, -0.16], "Rh3": [0.1, -0.1]}, "list_of_orders": [{"order": "the ground state's order (spins opposed in 2/3 of the Co–Co pairs at 4.52 Å and 2/3 at 7.82 Å)", "energy_meV_per_magnetic_atom": -42}, {"order": "parallel spins", "energy_meV_per_magnetic_atom": 0}, {"order": "spins opposed in 2/3 of the Co–Co pairs at 4.52 Å and 1/3 at 7.82 Å", "energy_meV_per_magnetic_atom": 0.3}, {"order": "spins opposed in none of the Co–Co pairs at 4.52 Å and all at 7.82 Å", "energy_meV_per_magnetic_atom": 30}]}, "ground_state": {"method": "r²SCAN", "program": "dft", "energy_above_hull_meV_per_atom": 7}, "notes_on_the_results": {"notes": ["By their coarse meshes of k-points, the list's energies can be several meV off.", "Another structure of this formula, one from Alexandria in space group P4/mmm, lies 7 meV per atom below the crystal.", "Spins are opposed in 2/3 of the Co–Co pairs at 4.52 Å and in none at 6.39 Å. The spins form alternating (102) layers, 3.2 Å apart.", "This is the lowest state found from nine collinear starts. The list's distances and energies, per Co, are from rougher runs with fewer k-points, on the structure relaxed from parallel spins. With the two compared states relaxed and with the full k-points, this state lies 47 meV per Co below parallel spins. The list leaves out further states, from +60 up."]}}